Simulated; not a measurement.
{"formula": "Hf3Te", "space_group": "I-4", "property": "Bader charges", "method": {"name": "r²SCAN, with Bader's analysis of the density", "program": "our DFT code", "known_error": "In our tests on over 100 crystals, our DFT code's and VASP's mean charges of an element differed by 0.01 e in the median, and by about 0.3 e at most, in perchlorates, where our DFT code's match a calculation with all the electrons."}, "notes": ["Sites are numbered by element in the order of the structure's list, and are given only where an element's atoms differ by 0.05 e or more.", "A Bader charge is not an oxidation state: in a salt it's usually smaller, and in an alloy it also counts how the atoms share the space.", "Our own script averages the atoms' charges, and gives any maximum of the density on a bond between two like atoms of a non-metal or metalloid to those atoms.", "Electrons between the atoms, as in an electride, count as an atom's unless the density has a maximum there.", "The values leave out spin–orbit coupling."], "values": {"mean_charges_e": {"Hf": 0.58, "Te": -1.74}, "charges_of_unlike_sites_e": {"Hf1": 0.77, "Hf2": 0.47, "Hf3": 0.5}, "mean_basin_volumes_Å3": {"Hf": 19.7, "Te": 28.8}}, "structure": {"cell": {"a": 11.215, "c": 5.596}, "sites": [["Hf", "8g", 0.0175, 0.1432, 0.2287], ["Hf", "8g", 0.0831, 0.6026, 0.0445], ["Hf", "8g", 0.1878, 0.7171, 0.4858], ["Te", "8g", 0.0306, 0.2118, 0.7273]], "relaxed_in": "r²SCAN", "starting_structure": "a calculated one from the Open Quantum Materials Database"}, "ground_state": {"method": "r²SCAN", "program": "our DFT code", "energy_above_hull_meV_per_atom": 41, "magnetic_order": "none"}, "run_times": {"this_property": ["Our DFT code, r²SCAN single point with Bader charges (16 atoms, 320 k-points): 79 s on 16 vCPUs (Intel Xeon)."]}}